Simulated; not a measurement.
{"formula": "Y2AsP", "space_group": "R-3m", "property": "electric field gradients and quadrupole couplings", "method": {"name": "r²SCAN", "program": "dft", "known_error": "In our tests on 74 crystals, 83 quadrupole couplings of various elements lay typically 10% from the measured ones, and within 25% four times in five, though small ones can be far off."}, "notes": ["The gradients are for atoms at rest. Vzz is the tensor's principal value of largest size. A coupling is the size of eQVzz/h, for the isotope's tabulated quadrupole moment Q (Stone, IAEA, INDC(NDS)-0833, 2021)."], "caution": "Some of these results are doubtful; see the notes after them.", "structure": {"cell": {"a": 4.067, "c": 19.942}, "sites": [["Y", "6c", 0, 0, 0.248], ["As", "3a", 0, 0, 0], ["P", "3b", 0, 0, 0.5]], "relaxed_in": "r²SCAN", "starting_structure": "a calculated one from the Alexandria database"}, "values": {"sites": {"Y": {"Vzz_1e21_V_per_m2": 0.01}, "As": {"Vzz_1e21_V_per_m2": 0.37, "asymmetry": 0.0, "Vzz_axis": "along c", "isotope": "75As", "quadrupole_coupling_size_MHz": 2.75, "highest_NQR_line_MHz": 1.38}, "P": {"Vzz_1e21_V_per_m2": -0.19, "asymmetry": 0.0}}}, "ground_state": {"method": "r²SCAN", "program": "dft", "energy_above_hull_meV_per_atom": 3, "magnetic_order": "none"}, "notes_on_the_results": {"notes": ["By Löwdin's projections, As's p orbital along the axis of Vzz holds 1.36 electrons, and the two across it 1.36 each on average. These counts move charge from anions to cations, so they compare only between sites with like neighbours, and to about 0.03 electron. In our tests an imbalance of under 0.2 electron followed the gradient poorly.", "At Y and P, a coarser mesh of k-points may change the gradient by up to a quarter, or by 0.04 × 10²¹ V/m² where it is small.", "At Y the asymmetry comes out as 0.00. Only Vzz is given as a value, and it shows only that the gradient is near zero, since in a metal so small a one may be mostly the k-mesh's noise."]}, "run_times": {"this_property": ["r²SCAN single point with electric field gradients (4 atoms, 10,976 k-points): 14 s on 16 vCPUs (AMD EPYC).", "r²SCAN single point with electric field gradients (4 atoms, 4,000 k-points): 18 s on 4 vCPUs (AMD EPYC).", "r²SCAN single point (4 atoms, 2,048 k-points): 17 s on 4 vCPUs (AMD EPYC).", "Together these used 6.1 vCPU-minutes."]}}